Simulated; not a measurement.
{"formula": "Ag2SbSe2S", "space_group": "Cmc2_1", "property": "orbital make-up of the electronic states", "method": {"name": "r²SCAN+rVV10, with Löwdin's projections of the states", "program": "our DFT code", "known_error": "In our tests on 61 crystals, our DFT code and VASP agreed within 0.05 eV on a centre and 1 point on a share nine times in ten, but another choice of orbitals often changes a share by 10 to 60% of itself, and typically moves a centre by 0.1 eV, or by 0.3 for an early metal's d and 0.7 for a metal's p."}, "notes": ["Our DFT code projects the states on free atoms' orbitals, made orthogonal by Löwdin's method, and our own script averages over energy, so counts and shares are approximate.", "A shell's centre is the mean energy of the middle 80% of its filled states, over all its element's atoms, and its marks are the means around their 10% and 90% points. Its count includes its share of the bonds, so a formally empty shell has one too.", "Energies are from the Fermi level, and states are counted down to −12 eV, or −17 for Sb 5s, Sb 5p, Se 4p and S 3p. A shell may have gaps between its marks, so its centre is a mean and needn't be a level. Weight in a distant band can pull a mark far out, and the centre too.", "Densities of states are of both spins, and are converged to about 5%, except beside narrow peaks and in dips. Those at the Fermi level are averaged over about 0.1 eV, so beside a steep edge they take in its tail.", "The rest of the states lies in shells that aren't named, such as most elements' outer s, or in no orbital, as between the atoms. Most metals' empty p shells aren't projected on, so their neighbours' counts and shares take in part of that weight.", "These states are calculated without spin–orbit coupling, which would split Sb 5p and Se 4p."], "caution": "The crystal's structure or ground state is in some doubt; see the notes after the results.", "values": {"filled_shells": {"Ag 4d": {"electrons_per_atom": 9.7, "centre_eV": -3.54, "lower_mark_eV": -4.7, "upper_mark_eV": -1.8}, "Sb 5s": {"electrons_per_atom": 1.8, "centre_eV": -8.48, "lower_mark_eV": -13.7, "upper_mark_eV": -1.9}, "Sb 5p": {"electrons_per_atom": 2.5, "centre_eV": null, "lower_mark_eV": null, "upper_mark_eV": -1.0}, "Se 4p": {"electrons_per_atom": 4.6, "centre_eV": -2.64, "lower_mark_eV": -5.2, "upper_mark_eV": -0.4}, "S 3p": {"electrons_per_atom": 4.7, "centre_eV": -2.72, "lower_mark_eV": -5.5, "upper_mark_eV": -0.4}}, "states_at_the_fermi_level_per_eV_per_atom": 0.77, "mean_states_per_eV_per_atom_in_ranges_from_the_fermi_level": {"−1.5 to 0 eV": 0.8, "−0.3 to 0 eV": 0.83, "0 to 0.3 eV": 0.5, "0 to 1.5 eV": 0.11}, "shares_at_the_fermi_level_percent": {"Se 4p": 49, "S 3p": 20, "Ag 4d": 17, "Sb 5p": 6, "Sb 5s": 5, "the rest": 4}, "states_at_the_fermi_level_per_eV_per_atom_of_its_element": {"Ag 4d": 0.38, "Sb 5s": 0.22, "Sb 5p": 0.26, "Se 4p": 1.15, "S 3p": 0.91}}, "structure": {"cell": {"a": 11.783, "b": 6.678, "c": 7.481}, "sites": [["Ag", "8b", 0.1742, 0.2731, 0], ["Sb", "4a", 0, 0.2267, 0.4987], ["Se", "8b", 0.1648, 0.0836, 0.2995], ["S", "4a", 0, 0.4379, 0.8813]], "relaxed_in": "r²SCAN+rVV10", "starting_structure": "a calculated one from the Alexandria database"}, "ground_state": {"method": "r²SCAN+rVV10", "program": "our DFT code", "energy_above_hull_meV_per_atom": 101, "magnetic_order": "none"}, "notes_on_the_results": {"notes": ["Part of Sb 5p lies far down, among the s bands, which pull its lower mark down to −11.1 eV, and can pull its centre too, which comes out at −3.90 eV, so neither is given as a value.", "Within 1.5 eV of the Fermi level the density of states, per eV and atom and averaged over about 0.1 eV, is highest (1.00) at −0.50 eV. It stays above half of that from −1.38 to +0.18 eV. Within 1.5 eV of the Fermi level it is lowest (0.000) at +1.25 eV.", "The remaining notes are on the crystal's structure and ground state.", "The crystal's relaxation moved far from the starting structure."]}, "run_times": {"this_property": ["Our DFT code, r²SCAN+rVV10 single point with density of states (12 atoms, 180 k-points, 1,296-point k-mesh for the density of states): 72 s on 16 vCPUs (AMD EPYC)."]}}